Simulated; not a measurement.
{"series": "On GaF₃(01-12) at its fivefold site, MCl₃ hands one Cl to one Ga atom, and leaves with one of the surface's halogen atoms", "what_changes": "the central atom M", "about": "These values are gathered from the members' own records, and the series may have further members that aren't given here. A pair of members is compared in the methods that have both. The methods disagree on it if two put it in opposite orders, each by more than any stated margin, and it's otherwise too close to tell if one is within that margin. Signs are counted likewise. A percentage is null where the mean size is within the margin. Agreement between methods doesn't show that they're right.", "quantities": [{"quantity": "the largest rise on the whole way from the reactants to the products, any desorption included, in eV", "methods_and_checks": ["A model of a step in thermal atomic layer etching. Materials and reagents are varied systematically, so this pair needn't be a known or workable etch. A star marks what is bound to the surface. Each gas is the one written molecule, though some would condense or form dimers, as those of Al and Ga do strongly. Plane-wave PAW DFT on slabs in the DFT code, with no zero-point terms. A learned potential proposed the structures, r²SCAN+rVV10 converged them, and any other method is a single point on those. This sort missed our check against the temperatures at which chlorosilanes begin to exchange Cl for F on fluoride powders, which tests only an order. Over 14 cases, the path's highest point over the free reagent in r²SCAN+rVV10 put 16 of 22 like pairs (73%) in the measured order, where the mark was 75% and chance gives 50%. No other reagent or sort of surface was tested. Si(CH₃)₄, which doesn't react, lay above SiCl₄ on 5 of the 5 fluorides that have both values, where the mark was 5 of 6. No single step's measured barrier was found. RPBE has no dispersion term, so can put a state that dispersion binds, as it does a large adsorbed molecule, far too high. The methods' agreement is therefore also counted without it. A search with twice the effort and another seed led DFT to a highest saddle or a product over 0.1 eV lower in 8 of 28 repeated cases (by up to 1.19 eV), and to another sort of outcome in 3. On bare oxides alone, it found a lower one in 4 of 7. "], "members": [{"member": "Al", "note": "F* + AlCl₃ → Cl* + AlFCl₂. Al goes to a terminal F that isn't bonded to that Ga atom. Once the gas had left, the ligand moved to another atom. In r²SCAN+rVV10 it is the leaving molecule's desorption (with any later settling of the surface), after the exchange, from the most strongly bound state that a separate search found, into which no path was calculated. Along the path alone it's 2.13 eV. No saddle was found on its path.", "r²SCAN+rVV10": 2.69, "HSE06-D3(BJ)": 2.51, "rev-vdW-DF2": 2.22, "RPBE": 1.36, "ωB97M-V": 2.59}, {"member": "B", "note": "F* + BCl₃ → Cl* + BFCl₂. B goes to a terminal F that isn't bonded to that Ga atom. The B–F bond forms before the path's start. Any barrier on the way into that adduct is unknown. In r²SCAN+rVV10 this path's own products lie 0.2 eV above the saddle. Once the gas had left, the ligand moved to another atom. In r²SCAN+rVV10 it is the leaving molecule's desorption (with any later settling of the surface), after the exchange, from the most strongly bound state that a separate search found, into which no path was calculated. Along the path alone it's 0.34 eV. Its own record lists a doubt.", "r²SCAN+rVV10": 1.26, "HSE06-D3(BJ)": 1.09, "rev-vdW-DF2": 0.93, "RPBE": 0.25, "ωB97M-V": 1.19}], "agreement": {"margin": 0.03, "all methods but RPBE": {"on_each_member's_sign": {"agree": 2, "disagree": 0}, "on_each_pair's_order": {"agree": 1, "disagree": 0}}, "all methods": {"on_each_member's_sign": {"agree": 2, "disagree": 0}, "on_each_pair's_order": {"agree": 1, "disagree": 0}}, "HSE06-D3(BJ) against r²SCAN+rVV10": {"on_each_member's_sign": {"agree": 2, "disagree": 0}, "on_each_pair's_order": {"agree": 1, "disagree": 0}, "mean_difference": -0.175, "mean_absolute_difference_as_percent_of_the_mean_size": 8.9, "mean_absolute_difference_in_changes_between_members_as_percent_of_their_mean_size": 0.7}, "rev-vdW-DF2 against r²SCAN+rVV10": {"on_each_member's_sign": {"agree": 2, "disagree": 0}, "on_each_pair's_order": {"agree": 1, "disagree": 0}, "mean_difference": -0.4, "mean_absolute_difference_as_percent_of_the_mean_size": 20.3, "mean_absolute_difference_in_changes_between_members_as_percent_of_their_mean_size": 9.8}, "ωB97M-V against r²SCAN+rVV10": {"on_each_member's_sign": {"agree": 2, "disagree": 0}, "on_each_pair's_order": {"agree": 1, "disagree": 0}, "mean_difference": -0.085, "mean_absolute_difference_as_percent_of_the_mean_size": 4.3, "mean_absolute_difference_in_changes_between_members_as_percent_of_their_mean_size": 2.1}, "RPBE against r²SCAN+rVV10": {"on_each_member's_sign": {"agree": 2, "disagree": 0}, "on_each_pair's_order": {"agree": 1, "disagree": 0}, "mean_difference": -1.17, "mean_absolute_difference_as_percent_of_the_mean_size": 59.2, "mean_absolute_difference_in_changes_between_members_as_percent_of_their_mean_size": 22.4}}}, {"quantity": "the adsorption energy, in eV", "methods_and_checks": ["A model of a step in thermal atomic layer etching. Materials and reagents are varied systematically, so this pair needn't be a known or workable etch. A star marks what is bound to the surface. Each gas is the one written molecule, though some would condense or form dimers, as those of Al and Ga do strongly. Plane-wave PAW DFT on slabs in the DFT code, with no zero-point terms. A learned potential proposed the structures, r²SCAN+rVV10 converged them, and any other method is a single point on those. This sort missed our check against the temperatures at which chlorosilanes begin to exchange Cl for F on fluoride powders, which tests only an order. Over 14 cases, the path's highest point over the free reagent in r²SCAN+rVV10 put 16 of 22 like pairs (73%) in the measured order, where the mark was 75% and chance gives 50%. No other reagent or sort of surface was tested. Si(CH₃)₄, which doesn't react, lay above SiCl₄ on 5 of the 5 fluorides that have both values, where the mark was 5 of 6. No single step's measured barrier was found. RPBE has no dispersion term, so can put a state that dispersion binds, as it does a large adsorbed molecule, far too high. The methods' agreement is therefore also counted without it. A search with twice the effort and another seed led DFT to a highest saddle or a product over 0.1 eV lower in 8 of 28 repeated cases (by up to 1.19 eV), and to another sort of outcome in 3. On bare oxides alone, it found a lower one in 4 of 7. "], "members": [{"member": "Al", "note": "F* + AlCl₃ → Cl* + AlFCl₂. The gas is bound as an adduct, by its Al to the surface's F. Once the gas had left, the ligand moved to another atom.", "r²SCAN+rVV10": -2.57, "HSE06-D3(BJ)": -2.33, "rev-vdW-DF2": -2.04, "RPBE": -0.62, "ωB97M-V": -2.49}, {"member": "B", "note": "F* + BCl₃ → Cl* + BFCl₂. The gas is bound as an adduct, by its B to the surface's F. Once the gas had left, the ligand moved to another atom. Its own record lists a doubt.", "r²SCAN+rVV10": -1.16, "HSE06-D3(BJ)": -1.03, "rev-vdW-DF2": -0.85, "RPBE": 0.14, "ωB97M-V": -1.13}], "agreement": {"margin": 0.03, "all methods but RPBE": {"on_each_member's_sign": {"agree": 2, "disagree": 0}, "on_each_pair's_order": {"agree": 1, "disagree": 0}}, "all methods": {"on_each_member's_sign": {"agree": 1, "disagree": 1}, "on_each_pair's_order": {"agree": 1, "disagree": 0}}, "HSE06-D3(BJ) against r²SCAN+rVV10": {"on_each_member's_sign": {"agree": 2, "disagree": 0}, "on_each_pair's_order": {"agree": 1, "disagree": 0}, "mean_difference": 0.185, "mean_absolute_difference_as_percent_of_the_mean_size": 9.9, "mean_absolute_difference_in_changes_between_members_as_percent_of_their_mean_size": 7.8}, "rev-vdW-DF2 against r²SCAN+rVV10": {"on_each_member's_sign": {"agree": 2, "disagree": 0}, "on_each_pair's_order": {"agree": 1, "disagree": 0}, "mean_difference": 0.42, "mean_absolute_difference_as_percent_of_the_mean_size": 22.5, "mean_absolute_difference_in_changes_between_members_as_percent_of_their_mean_size": 15.6}, "ωB97M-V against r²SCAN+rVV10": {"on_each_member's_sign": {"agree": 2, "disagree": 0}, "on_each_pair's_order": {"agree": 1, "disagree": 0}, "mean_difference": 0.055, "mean_absolute_difference_as_percent_of_the_mean_size": 2.9, "mean_absolute_difference_in_changes_between_members_as_percent_of_their_mean_size": 3.5}, "RPBE against r²SCAN+rVV10": {"on_each_member's_sign": {"agree": 1, "disagree": 1}, "on_each_pair's_order": {"agree": 1, "disagree": 0}, "mean_difference": 1.62, "mean_absolute_difference_as_percent_of_the_mean_size": 87.1, "mean_absolute_difference_in_changes_between_members_as_percent_of_their_mean_size": 46.1}}}, {"quantity": "the reaction energy, in eV", "methods_and_checks": ["A model of a step in thermal atomic layer etching. Materials and reagents are varied systematically, so this pair needn't be a known or workable etch. A star marks what is bound to the surface. Each gas is the one written molecule, though some would condense or form dimers, as those of Al and Ga do strongly. Plane-wave PAW DFT on slabs in the DFT code, with no zero-point terms. A learned potential proposed the structures, r²SCAN+rVV10 converged them, and any other method is a single point on those. This sort missed our check against the temperatures at which chlorosilanes begin to exchange Cl for F on fluoride powders, which tests only an order. Over 14 cases, the path's highest point over the free reagent in r²SCAN+rVV10 put 16 of 22 like pairs (73%) in the measured order, where the mark was 75% and chance gives 50%. No other reagent or sort of surface was tested. Si(CH₃)₄, which doesn't react, lay above SiCl₄ on 5 of the 5 fluorides that have both values, where the mark was 5 of 6. No single step's measured barrier was found. RPBE has no dispersion term, so can put a state that dispersion binds, as it does a large adsorbed molecule, far too high. The methods' agreement is therefore also counted without it. A search with twice the effort and another seed led DFT to a highest saddle or a product over 0.1 eV lower in 8 of 28 repeated cases (by up to 1.19 eV), and to another sort of outcome in 3. On bare oxides alone, it found a lower one in 4 of 7. "], "members": [{"member": "Al", "note": "F* + AlCl₃ → Cl* + AlFCl₂. Once the gas had left, the ligand moved to another atom. A first search with the ligand held on the reacting atom put it 0.2 eV higher in r²SCAN+rVV10.", "r²SCAN+rVV10": -0.44, "HSE06-D3(BJ)": -0.47, "rev-vdW-DF2": -0.48, "RPBE": -0.34, "ωB97M-V": -0.49}, {"member": "B", "note": "F* + BCl₃ → Cl* + BFCl₂. Once the gas had left, the ligand moved to another atom. A first search with the ligand held on the reacting atom put it 0.2 eV higher in r²SCAN+rVV10. Its own record lists a doubt.", "r²SCAN+rVV10": -0.82, "HSE06-D3(BJ)": -0.85, "rev-vdW-DF2": -0.79, "RPBE": -0.66, "ωB97M-V": -0.87}], "agreement": {"margin": 0.03, "all methods but RPBE": {"on_each_member's_sign": {"agree": 2, "disagree": 0}, "on_each_pair's_order": {"agree": 1, "disagree": 0}}, "all methods": {"on_each_member's_sign": {"agree": 2, "disagree": 0}, "on_each_pair's_order": {"agree": 1, "disagree": 0}}, "HSE06-D3(BJ) against r²SCAN+rVV10": {"on_each_member's_sign": {"agree": 2, "disagree": 0}, "on_each_pair's_order": {"agree": 1, "disagree": 0}, "mean_difference": -0.03, "mean_absolute_difference_as_percent_of_the_mean_size": 4.8, "mean_absolute_difference_in_changes_between_members_as_percent_of_their_mean_size": 0.0}, "rev-vdW-DF2 against r²SCAN+rVV10": {"on_each_member's_sign": {"agree": 2, "disagree": 0}, "on_each_pair's_order": {"agree": 1, "disagree": 0}, "mean_difference": -0.005, "mean_absolute_difference_as_percent_of_the_mean_size": 5.6, "mean_absolute_difference_in_changes_between_members_as_percent_of_their_mean_size": 18.4}, "ωB97M-V against r²SCAN+rVV10": {"on_each_member's_sign": {"agree": 2, "disagree": 0}, "on_each_pair's_order": {"agree": 1, "disagree": 0}, "mean_difference": -0.05, "mean_absolute_difference_as_percent_of_the_mean_size": 7.9, "mean_absolute_difference_in_changes_between_members_as_percent_of_their_mean_size": 0.0}, "RPBE against r²SCAN+rVV10": {"on_each_member's_sign": {"agree": 2, "disagree": 0}, "on_each_pair's_order": {"agree": 1, "disagree": 0}, "mean_difference": 0.13, "mean_absolute_difference_as_percent_of_the_mean_size": 20.6, "mean_absolute_difference_in_changes_between_members_as_percent_of_their_mean_size": 15.8}}}]}